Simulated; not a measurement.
{"formula": "Y8C3Te2", "space_group": "P-1", "property": "magnetic ground state among collinear orders", "method": {"name": "r²SCAN", "program": "dft", "known_error": "On metals with no moment on V to Ni or in an f shell in our tests, it told rightly whether a magnet has a net moment or is an antiferromagnet in 4 of 7, gave moments to 7 of 18 that have no magnetic order, and made weak magnets' moments several times too large. Its competing phases and elements may have used any of our builds. Put on one zero, their energies agreed within 0.13 meV per atom in nine of ten, but about one magnetic run in fifty ended in another state."}, "notes": ["The moments are spins alone, and a site's is that within a sphere whose radius is about 0.4 of its atom's shortest bond.", "A label such as Y4 counts that element's sites, in the structure's order.", "The values leave out spin–orbit coupling."], "caution": "Some of these results are doubtful; see the notes after them.", "structure": {"cell": {"a": 6.535, "b": 7.295, "c": 7.373, "alpha": 104.38, "beta": 91.88, "gamma": 99.54}, "sites": [["Y", "2i", 0.1247, 0.8244, 0.6987], ["Y", "2i", 0.1517, 0.806, 0.1814], ["Y", "2i", 0.3673, 0.1914, 0.0464], ["Y", "2i", 0.4078, 0.1977, 0.5385], ["C", "1a", 0, 0, 0], ["C", "2i", 0.4831, 0.0072, 0.7541], ["Te", "2i", 0.2397, 0.4951, 0.8344]], "relaxed_in": "r²SCAN", "starting_structure": "a calculated one from the Alexandria database"}, "values": {"magnetic_order": "antiferromagnetic", "kind_of_order_is_decided_in_this_method": false, "net_moment_μB_per_formula_unit": 0.0, "site_moments_μB": {"Y4": [0.12, -0.12], "Y2": [0.08, -0.08], "Y1": [0.08, -0.08]}}, "ground_state": {"method": "r²SCAN", "program": "dft", "energy_above_hull_meV_per_atom": 69}, "notes_on_the_results": {"notes": ["Its moments are too faint for the states to be ranked, so the kind of order isn't decided.", "The crystal's relaxation began in space group C2/m with 13 atoms in the primitive cell, and didn't keep that symmetry.", "Spins are parallel out to 3.58 Å, and opposed in all of the Y1–Y2 pairs at 3.59 Å and in none at 3.79 Å. The pairs that Te bridges at over 140° are Y–Te–Y at 6.12 Å (169°), all opposed. DFT often gives a metal weak moments that the real one lacks, so this one's may not be real.", "This is the lowest state found from 21 collinear starts. With the two compared states relaxed and with the full k-points, this state lies 60 meV per magnetic atom below parallel spins. Most of the moment lies outside the spheres of the atoms that count as magnetic, so these energies aren't couplings between those atoms' spins. The atoms that count as magnetic here are 3/4 of the Y.", "A start with parallel spins that is relaxed from this order's structure ends 4.6 meV per magnetic atom above it. So the larger difference holds a change of structure, and isn't only a coupling of the spins."]}}